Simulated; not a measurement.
{"formula": "Cu2Au2Sn", "space_group": "P4/mbm", "property": "Bader charges", "method": {"name": "r²SCAN, with Bader's analysis of the density", "program": "our DFT code", "known_error": "In our tests on over 100 crystals, our DFT code's and VASP's mean charges of an element differed by 0.01 e in the median, and by about 0.3 e at most, in perchlorates, where our DFT code's match a calculation with all the electrons."}, "notes": ["A Bader charge is not an oxidation state: in a salt it's usually smaller, and in an alloy it also counts how the atoms share the space.", "Our own script averages the atoms' charges, and gives any maximum of the density on a bond between two like atoms of a non-metal or metalloid to those atoms.", "Electrons between the atoms, as in an electride, count as an atom's unless the density has a maximum there.", "The values leave out spin–orbit coupling."], "structure": {"cell": {"a": 6.963, "c": 3.384}, "sites": [["Cu", "4g", 0.1342, 0.6342, 0], ["Au", "4h", 0.342, 0.842, 0.5], ["Sn", "2a", 0, 0, 0]], "relaxed_in": "r²SCAN", "starting_structure": "a calculated one from the Alexandria database"}, "values": {"mean_charges_e": {"Cu": 0.22, "Au": -0.49, "Sn": 0.54}, "mean_basin_volumes_Å3": {"Cu": 11.4, "Au": 20.1, "Sn": 19.0}}, "ground_state": {"method": "r²SCAN", "program": "our DFT code", "energy_above_hull_meV_per_atom": 89, "magnetic_order": "none"}, "run_times": {"this_property": ["Our DFT code, r²SCAN single point with Bader charges (10 atoms, 500 k-points): 21 s on 4 vCPUs (Intel Xeon)."]}}